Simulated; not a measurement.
{"formula": "LaGaO3", "space_group": "R-3c", "property": "a calculation that gave no result", "of": {"calculation": "band gap's change with temperature"}, "method": {"name": "the non-adiabatic theory of Allen, Heine and Cardona, with r²SCAN's electrons and harmonic phonons from displaced atoms in a supercell", "program": "VASP 6.6.1, and our DFT code for the ground state and the response to a field"}, "notes": ["The remaining notes are on the crystal's structure and ground state.", "The gap in r²SCAN is typically 20 to 30% too narrow, by our tests."], "structure": {"cell": {"a": 5.531, "c": 13.351}, "sites": [["La", "6a", 0, 0, 0.25], ["Ga", "6b", 0, 0, 0], ["O", "18e", 0.4389, 0, 0.25]], "relaxed_in": "r²SCAN", "starting_structure": "a calculated one from the Materials Project"}, "ground_state": {"method": "r²SCAN", "program": "our DFT code", "energy_above_hull_meV_per_atom": 0, "magnetic_order": "none"}, "notes_on_the_results": {"notes": ["In VASP's runs for the vibrations, its electrons didn't reach self-consistency within our tolerance and number of steps."]}, "run_times": {"this_calculation": ["Our DFT code, r²SCAN single point (10 atoms, 80 k-points): 2 s on 4 vCPUs (AMD EPYC).", "Our DFT code, r²SCAN DFPT permittivity and Born charges with their ground state (10 atoms, 80 k-points, 96-point k-mesh for the field's response in a reduced basis): 82 s on 4 vCPUs (AMD EPYC).", "The learned potential PET-MAD, relaxation, and quasi-harmonic phonons in supercells (10-atom unit cell): 88 s on 4 vCPUs (AMD EPYC).", "The learned potential PET-OMat, relaxation, and quasi-harmonic phonons in supercells (10-atom unit cell): 53 s on 4 vCPUs (Intel Xeon)."]}}